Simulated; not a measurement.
{"formula": "Cs3BaCd2Cl9", "space_group": "P-3m1", "property": "electric field gradients and quadrupole couplings", "method": {"name": "r²SCAN+rVV10", "program": "dft", "known_error": "In our tests on 74 crystals, 83 quadrupole couplings of various elements lay typically 10% from the measured ones, and within 25% four times in five, though small ones can be far off."}, "notes": ["The gradients are for atoms at rest. Vzz is the tensor's principal value of largest size. A coupling is the size of eQVzz/h, for the isotope's tabulated quadrupole moment Q (Stone, IAEA, INDC(NDS)-0833, 2021). A site's number counts its element's sites in the structure's order.", "The remaining notes are on the crystal's structure and ground state.", "The gap of a halide in r²SCAN+rVV10 is typically 25 to 35% too narrow, by our tests."], "values": {"sites": {"Cs1": {"Vzz_1e21_V_per_m2": 0.066, "asymmetry": 0.0, "isotope": "133Cs", "quadrupole_coupling_size_MHz": 0.0055, "highest_NQR_line_MHz": 0.0012}, "Cs2": {"Vzz_1e21_V_per_m2": 1.47, "asymmetry": 0.0, "isotope": "133Cs", "quadrupole_coupling_size_MHz": 0.122, "highest_NQR_line_MHz": 0.026}, "Ba": {"Vzz_1e21_V_per_m2": -5.89, "asymmetry": 0.0, "isotope": "137Ba", "quadrupole_coupling_size_MHz": 33.6, "highest_NQR_line_MHz": 16.8}, "Cd": {"Vzz_1e21_V_per_m2": 0.41, "asymmetry": 0.0}, "Cl1": {"Vzz_1e21_V_per_m2": 11.8, "asymmetry": 0.03, "Vzz_axis": "towards a neighbouring Cd", "isotope": "35Cl", "quadrupole_coupling_size_MHz": 23.2, "highest_NQR_line_MHz": 11.6}, "Cl2": {"Vzz_1e21_V_per_m2": 6.36, "asymmetry": 0.1, "Vzz_axis": "towards a neighbouring Cd", "isotope": "35Cl", "quadrupole_coupling_size_MHz": 12.6, "highest_NQR_line_MHz": 6.29}}}, "structure": {"cell": {"a": 7.595, "c": 9.692}, "sites": [["Cs", "1a", 0, 0, 0], ["Cs", "2d", "1/3", "2/3", 0.3031], ["Ba", "1b", 0, 0, 0.5], ["Cd", "2d", "1/3", "2/3", 0.848], ["Cl", "3e", 0.5, 0, 0], ["Cl", "6i", 0.174, 0.826, 0.6921]], "relaxed_in": "r²SCAN+rVV10", "starting_structure": "a calculated one from the Alexandria database"}, "ground_state": {"method": "r²SCAN+rVV10", "program": "dft", "energy_above_hull_meV_per_atom": 46, "magnetic_order": "none"}, "notes_on_the_results": {"notes": ["By Löwdin's projections, Cl1's p orbital along the axis of Vzz holds 1.80 electrons, and the two across it 1.90 each on average; Cl2's p orbital along the axis of Vzz holds 1.80 electrons, and the two across it 1.88 each on average. These counts move charge from anions to cations, so they compare only between sites with like neighbours, and to about 0.03 electron. In our tests an imbalance of under 0.2 electron followed the gradient poorly."]}, "run_times": {"this_property": ["r²SCAN+rVV10 single point with electric field gradients (15 atoms, 100 k-points): 36 s on 4 vCPUs (Intel Xeon).", "r²SCAN+rVV10 single point (15 atoms, 100 k-points): 48 s on 4 vCPUs (Intel Xeon).", "Together these used 5.6 vCPU-minutes."]}}